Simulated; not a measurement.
{"formula": "Na4BiPu3S8", "space_group": "R-3m", "property": "effective masses", "method": {"name": "r²SCAN without spin–orbit coupling or phonons, as the bare bands' conductivity masses, averaged over each edge's carriers at 300 K", "program": "The DFT code and BoltzTraP2 26.3.1"}, "notes": ["A carrier's mass is the harmonic mean over directions.", "The distance to the next band is the least at one k-point, among the states within 0.1 eV of the edge.", "A density-of-states mass is that of one band with both spins which would hold as many carriers.", "The moments are held in their order, which a real crystal may have lost at 300 K. Another order, even of nearly the same energy, can halve or double a heavy mass.", "Values are capped at 50 mₑ. A heavier mass is only rough, and the interpolation's noise can make it far too light.", "The calculated cell is nearly 4 copies of a smaller one. That folds the bands, so the next band can be the same one, brought from another wavevector.", "In reality an actinide's 5f bands are much changed by spin–orbit coupling and by correlation, which are left out, so the figures for any edge that is made of them are only a rough guide.", "The remaining notes are on the crystal's structure and ground state.", "A partly filled 5f shell has several states in r²SCAN, and a calculation can end in one that is up to 0.1 eV per atom above the lowest, with another gap and another ranking of the magnetic orders.", "r²SCAN puts the filled 5f levels of plutonium too high and the empty ones too low, so the real gap may be much wider than r²SCAN's.", "With spin–orbit coupling a gap in r²SCAN is usually too narrow, so it needn't be nearer the real one than the gap without.", "r²SCAN can choose the wrong magnetic order, or give one to a crystal that really has none."], "caution": "Some of these results are doubtful; see the notes after them.", "values": {"electron_mass_mₑ": 11, "electron_masses_by_direction_mₑ": {"in the ab plane": 8.5, "along c": 33}, "electron_density_of_states_mass_mₑ": 15, "effective_density_of_conduction_states_at_300_K_per_cm3": 1.4e+21, "distance_to_the_next_conduction_band_of_its_spin_eV": 0.0, "distance_to_the_conduction_bottom_of_the_other_spin_eV": 0.62, "hole_mass_mₑ": "over 50", "hole_masses_by_direction_mₑ": {"in the ab plane": "over 50", "along c": "over 50"}, "hole_density_of_states_mass_mₑ": 23, "effective_density_of_valence_states_at_300_K_per_cm3": 2.8e+21, "distance_to_the_next_valence_band_of_its_spin_eV": 0.0, "distance_to_the_valence_top_of_the_other_spin_eV": 1.3}, "structure": {"cell": {"a": 8.166, "c": 19.848}, "sites": [["Na", "3a", 0, 0, 0], ["Na", "9e", 0.5, 0, 0], ["Bi", "3b", 0, 0, 0.5], ["Pu", "9d", 0.5, 0, 0.5], ["S", "6c", 0, 0, 0.2436], ["S", "18h", 0.1654, 0.8346, 0.0889]], "relaxed_in": "r²SCAN", "starting_structure": "a calculated one from the Alexandria database"}, "ground_state": {"method": "r²SCAN", "program": "dft", "energy_above_hull_meV_per_atom": 0, "magnetic_order": "ferromagnetic", "kind_of_order_is_decided_in_this_method": false}, "notes_on_the_results": {"notes": ["Holes: 82 mₑ in the ab plane and 2000 along c, with a harmonic mean of 120. Their density-of-states mass, that of one band with both spins which would hold as many carriers as all their valleys do, is 23.0 mₑ. At the edge's own wavevector, the next band of its spin lies 0.07 eV lower. Among the states within 0.1 eV of the edge, that vertical distance falls to zero. The other spin's edge lies about 1.30 eV lower.", "The gap of these bands, 0.89 eV, is well under HSE06's, 2.61, so their edges may be other states than the real ones, or have other shapes.", "The remaining notes are on the crystal's structure and ground state.", "The ground state's moments on plutonium are the spins alone, without the orbital moments that spin–orbit coupling brings. The real moments on plutonium, and their order, may be quite different, or they may vanish.", "The magnetic order is undecided, since the lowest states are too close to rank with confidence."], "on_the_method": {"known_error": "We have no test on magnets or on bands as narrow as its electrons' and holes', whose masses depend strongly on the functional, and whose real carriers often hop as small polarons."}}, "run_times": {"this_property": ["r²SCAN single point with band energies, 6 runs (16 atoms, 128 k-points, spin-polarised): from 20 s (bands at 1 k-point) to 2.5 min (bands at 320 k-points) on 16 vCPUs, summing to 6.5 min.", "BoltzTraP2, band interpolation and Boltzmann transport (16 atoms, 15 bands, 377 irreducible k-points): 8 s on 4 vCPUs (Intel Xeon).", "Together these used 1.8 vCPU-hours."]}}